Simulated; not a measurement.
{"formula": "Fe2SeS3", "space_group": "Pm", "property": "electronic permittivity and Born charges", "method": {"name": "HSE06 perturbation theory, with the ions held, on the structure from r²SCAN", "program": "dft", "known_error": "In our tests of HSE06 on 19 crystals without moments, the electronic permittivity was typically 2% from the measured one, and at worst 35% too low."}, "notes": ["The indices and the reflectance, at normal incidence, hold well below the gap and above the vibrations, and the polarisability is by Clausius and Mossotti's relation. A single permittivity is a mean over directions, and the single index and the reflectance follow from the mean electronic permittivity. The principal indices are listed lowest first, and the birefringence is their spread.", "Tensors have x along a and y in the plane of a and b, and a Born tensor is that of the atom at its site's listed position, with a row for each direction of the field. An element's sites are numbered in the structure's order.", "The structure's stability wasn't tested in HSE06."], "caution": "Some of these results are doubtful; see the notes after them.", "values": {"electronic_permittivity": 11.0, "refractive_index": 3.32, "principal_refractive_indices": [3.089, 3.327, 3.528], "birefringence": 0.439, "reflectance_below_the_gap": 0.288, "electronic_polarisability_Å3_per_formula_unit": 15.7, "electronic_permittivity_tensor": [[12.4, 0, -0.3], [0, 9.54, 0], [-0.3, 0, 11.1]], "born_charges_e": [{"site": "Fe1", "mean": -2.26, "tensor": [[-2.54, 0, 0.17], [0, -1.57, 0], [0.72, 0, -2.67]]}, {"site": "Fe2", "mean": -2.37, "tensor": [[-2.57, 0, -0.15], [0, -1.64, 0], [-0.71, 0, -2.89]]}, {"site": "Se", "mean": 1.34, "tensor": [[1.43, 0, 0.51], [0, 1.03, 0], [0.62, 0, 1.55]]}, {"site": "S1", "mean": 1.08, "tensor": [[1.17, 0, 0.37], [0, 0.76, 0], [0.46, 0, 1.3]]}, {"site": "S2", "mean": 1.07, "tensor": [[1.33, 0, -0.36], [0, 0.71, 0], [-0.66, 0, 1.17]]}, {"site": "S3", "mean": 1.15, "tensor": [[1.18, 0, -0.54], [0, 0.72, 0], [-0.43, 0, 1.55]]}]}, "structure": {"cell": {"a": 4.528, "b": 3.431, "c": 5.496, "beta": 90.92}, "sites": [["Fe", "1a", 0, 0, 0], ["Fe", "1b", 0.4854, 0.5, 0.5123], ["Se", "1a", 0.7895, 0, 0.382], ["S", "1a", 0.2037, 0, 0.6358], ["S", "1b", 0.2919, 0.5, 0.1292], ["S", "1b", 0.7, 0.5, 0.8816]], "relaxed_in": "r²SCAN", "starting_structure": "a calculated one from the Open Quantum Materials Database"}, "ground_state": {"method": "r²SCAN", "program": "dft", "energy_above_hull_meV_per_atom": 31, "magnetic_order": "none"}, "notes_on_the_results": {"notes": ["Where the gap without exact exchange is narrow or closed, as it is here, HSE06's electronic permittivity can be far off.", "The remaining notes are on the crystal's structure and ground state.", "At its size, the gap in r²SCAN is typically 20 to 40% too narrow, by our tests, and can be under half the real one."]}, "run_times": {"this_property": ["HSE06 single point (6 atoms, 90 k-points): 11 s on 16 vCPUs (Intel Xeon).", "HSE06 DFPT permittivity and Born charges with their ground state (6 atoms, 90 k-points, further k-points of its own for the field's response): 95 s on 16 vCPUs (Intel Xeon).", "Together these used 28 vCPU-minutes."]}}